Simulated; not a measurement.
{"formula": "Nb5GaGe2", "space_group": "I4/mcm", "property": "Bader charges", "method": {"name": "r²SCAN, with Bader's analysis of the density", "program": "our DFT code", "known_error": "In our tests on over 100 crystals, our DFT code's and VASP's mean charges of an element differed by 0.01 e in the median, and by about 0.3 e at most, in perchlorates, where our DFT code's match a calculation with all the electrons."}, "notes": ["A Bader charge is not an oxidation state: in a salt it's usually smaller, and in an alloy it also counts how the atoms share the space.", "Our own script averages the atoms' charges, and gives any maximum of the density on a bond between two like atoms of a non-metal or metalloid to those atoms.", "Electrons between the atoms, as in an electride, count as an atom's unless the density has a maximum there."], "values": {"mean_charges_e": {"Nb": 0.68, "Ga": -1.07, "Ge": -1.17}, "mean_basin_volumes_Å3": {"Nb": 16.3, "Ga": 18.3, "Ge": 17.6}}, "structure": {"cell": {"a": 6.708, "c": 12.01}, "sites": [["Nb", "4c", 0, 0, 0], ["Nb", "16l", 0.1638, 0.6638, 0.1518], ["Ga", "4a", 0, 0, 0.25], ["Ge", "8h", 0.366, 0.866, 0]], "relaxed_in": "r²SCAN", "starting_structure": "a calculated one from the Alexandria database"}, "ground_state": {"method": "r²SCAN", "program": "our DFT code", "energy_above_hull_meV_per_atom": 0, "magnetic_order": "none"}, "run_times": {"this_property": ["Our DFT code, r²SCAN single point with Bader charges (16 atoms, 392 k-points): 60 s on 4 vCPUs (Intel Xeon)."]}}